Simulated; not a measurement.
{"formula": "EuF2", "space_group": "Fm-3m", "property": "the elastic constants, and the bulk, shear and Young's moduli", "method": {"name": "small strains, starting from the crystal as relaxed in r²SCAN", "program": "our DFT code", "run_in": "r²SCAN", "as_run": ["Our DFT code strained the relaxed crystal, in r²SCAN."], "in_general": "The cell is strained slightly along each independent direction, its atoms are relaxed, and the elastic constants are read from the stresses, in the ground state's own method and magnetic order. The moduli are Hill's means for a dense polycrystal at 0 K. They say how a perfect crystal gives at first, and nothing of when it yields or breaks. Our DFT code, VASP or ABINIT gives the forces and stresses, and our own scripts fit the constants to them. Outside our DFT code they also relax the atoms, and they correct VASP's stress for its cutoff.", "caveats": ["The ground state's runs didn't search the filling of the open d or f shell, so a state of lower energy, perhaps with a gap, may have been missed."]}, "notes": ["Our DFT code strained the relaxed crystal, in r²SCAN."], "structure": {"cell": {"a": 5.807}, "sites": [["Eu", "4a", 0, 0, 0], ["F", "8c", 0.25, 0.25, 0.25]], "relaxed_in": "r²SCAN", "starting_structure": "a measured one from the Crystallography Open Database"}, "values": {"bulk_modulus_in_GPa": 77, "shear_modulus_in_GPa": 33, "Young's_modulus_in_GPa": 86}, "notes_on_the_results": {"notes": ["Elastic constants in GPa (atoms relaxed under strains of about 2%): C₁₁ = 124, C₁₂ = 53.4, C₄₄ = 31.3.", "A polycrystal, by Hill's mean: bulk modulus 77.0 GPa, shear modulus 32.9 GPa, Young's modulus 86.4 GPa, Poisson's ratio 0.31."]}, "run_times": {"this_calculation": ["Our DFT code, r²SCAN relaxation in a fixed cell for the elastic constants, 3 runs (3 atoms, 18×18×18 k-mesh, spin-polarised): from 32 s (1 step) to 57 s (3 steps) on 16 vCPUs (Intel Xeon), summing to 2.4 min."]}}